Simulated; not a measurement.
{"formula": "Mg2VPt3Sb3", "space_group": "Cc", "property": "relaxed structure and formation energy", "method": {"name": "r²SCAN", "program": "our DFT code", "known_error": "On compounds other than oxides and halides in our tests, it missed measured formation enthalpies by 0.06 eV per atom and volumes by 1.6% on average. Its competing phases and elements may have used any of our builds. Put on one zero, their energies agreed within 0.13 meV per atom in nine of ten, but about one magnetic run in fifty ended in another state."}, "notes": ["A learned potential took the relaxation's first steps, and DFT finished it. No distortion of lower symmetry was looked for, except any that an order of spins or orbitals brings, so the crystal may be unstable against one.", "The values with spin–orbit coupling rest on a further run, with no atom moved. All the others leave it out. In our tests on six compounds, our DFT code and VASP differed by 0.01 eV per atom on average in the coupling's effect on the formation energy.", "The hull is built from a list of measured and predicted phases of these elements, in the same method. Most of those were relaxed by a learned potential and then loosely by DFT, which in a few left the potential's cell as it was.", "In our tests the cohesive energies of 22 transition metals missed by 0.4 eV per atom on average, and a compound carries its elements' errors in proportion.", "A label such as Mg1 counts that element's sites, in the structure's order.", "Our list of phases has no other structure of this formula, so none was compared."], "caution": "Some of these results are doubtful; see the notes after them.", "structure": {"cell": {"a": 7.618, "b": 13.183, "c": 7.64, "beta": 109.54}, "sites": [["Mg", "4a", 0, 0.0834, 0], ["Mg", "4a", 0.007, 0.2516, 0.5005], ["V", "4a", 0.0068, 0.4177, 0.0029], ["Pt", "4a", 0.3596, 0.4159, 0.1205], ["Pt", "4a", 0.3882, 0.2385, 0.6218], ["Pt", "4a", 0.3927, 0.0727, 0.1383], ["Sb", "4a", 0.2445, 0.0839, 0.7575], ["Sb", "4a", 0.2592, 0.2444, 0.2501], ["Sb", "4a", 0.2619, 0.4112, 0.7482]], "relaxed_in": "r²SCAN", "before_relaxation": {"source": "a calculated one from the Open Quantum Materials Database", "space_group": "Cc", "cell": {"a": 7.655, "b": 13.24, "c": 7.66, "beta": 109.5}, "sites": [["Mg", "4a", 0, 0.0835, 0], ["Mg", "4a", 0.0052, 0.2509, 0.5002], ["V", "4a", 0.0048, 0.4175, 0.0013], ["Pt", "4a", 0.3603, 0.4163, 0.1205], ["Pt", "4a", 0.3854, 0.2399, 0.6218], ["Pt", "4a", 0.3901, 0.0735, 0.1357], ["Sb", "4a", 0.2439, 0.0837, 0.756], ["Sb", "4a", 0.2572, 0.2449, 0.249], ["Sb", "4a", 0.2589, 0.4116, 0.7476]]}}, "values": {"formation_energy_eV_per_atom": -0.7, "energy_above_hull_meV_per_atom": 5, "cohesive_energy_eV_per_atom": 4.34, "band_gap_eV": 0.45, "gap_is_direct": true, "least_direct_gap_eV": 0.45, "density_g_per_cm3": 9.65, "volume_Å3_per_atom": 20.09, "magnetic_order": "none", "formation_energy_with_spin_orbit_eV_per_atom": -0.684, "band_gap_with_spin_orbit_eV": 0.41, "least_direct_gap_with_spin_orbit_eV": 0.44, "dimensions_of_bonding": 3, "is_polar": true, "nearest_neighbours_Å": {"V–Pt": 2.53, "Pt–Sb": 2.66, "Mg–Pt": 2.73}, "neighbours": {"Mg1 and Mg2": "4 Pt at 2.73 to 2.82 Å and 6 Sb at 3.03 to 3.13 Å", "V": "4 Pt at 2.53 to 2.63 Å and 6 Sb at 3.07 to 3.22 Å", "Pt1 and Pt2": "1 V at 2.53 to 2.54 Å, 4 Sb at 2.67 to 2.77 Å and 3 Mg at 2.73 to 2.77 Å", "Pt3": "2 V at 2.57 and 2.63 Å, 4 Sb (2 at 2.66, 1 at 2.73 and 1 at 2.75 Å) and 2 Mg at 2.80 and 2.82 Å", "Sb1, Sb2 and Sb3": "4 Pt at 2.66 to 2.77 Å, 4 Mg at 3.03 to 3.13 Å and 2 V at 3.07 to 3.22 Å"}, "lowest_mixture_of_other_formulas": [{"formula": "MgPtSb", "space_group": "F-43m", "share_of_atoms": 0.667, "formation_energy_eV_per_atom": -0.787, "structure_is_from": "the Materials Project"}, {"formula": "PtSb2", "space_group": "Pa-3", "share_of_atoms": 0.167, "formation_energy_eV_per_atom": -0.53, "structure_is_from": "the Materials Project"}, {"formula": "V3Pt", "space_group": "Pm-3n", "share_of_atoms": 0.111, "formation_energy_eV_per_atom": -0.492, "structure_is_from": "the Materials Project"}, {"formula": "VPt", "space_group": "Pmma", "share_of_atoms": 0.056, "formation_energy_eV_per_atom": -0.678, "structure_is_from": "the Materials Project"}], "energy_above_that_mixture_meV_per_atom": 5}, "notes_on_the_results": {"notes": ["With a gap as narrow as this crystal's, r²SCAN can put the wrong valley lowest, as it does in Ge.", "The formation energy is relative to hcp Mg, bcc V, fcc Pt and rhombohedral Sb.", "No moments survive from a start with parallel spins.", "The band gap is direct, at the zone-boundary point k = (0, 1, 0). Here k is in the reciprocal axes of the conventional cell.", "Spin–orbit coupling changes the gap by at most a third, and on average narrows the direct gaps by under a third of the least one, so the bands are taken not to be inverted by it. Its band edges weren't searched for again with spin–orbit coupling, so its gap with that may be too wide.", "Without spin–orbit coupling, a narrow gap in r²SCAN of a compound of Sb, Te, Hg or Tl can be too wide as well as too narrow."]}, "run_times": {"relaxation_and_ground_state": ["The learned potential PET-OMat, first guess at the structure, which DFT may not use (18 atoms): 9 s on 4 vCPUs (Intel Xeon).", "Our DFT code, r²SCAN single point, 2 runs (18 atoms): 13 s (32 k-points) and 44 s (3×3×3 k-mesh, spin-polarised) on 4 vCPUs (AMD EPYC).", "Our DFT code, r²SCAN single point, 2 runs (18 atoms): 16 s (96 k-points) and 23 s (128 k-points) on 16 vCPUs (Intel Xeon).", "Our DFT code, r²SCAN relaxation (18 atoms, 60 k-points, 5 steps): 21 s on 16 vCPUs (Intel Xeon).", "Our DFT code, r²SCAN single point with band energies (18 atoms, 4×4×4 k-mesh, bands at 94 k-points): 29 s on 16 vCPUs (Intel Xeon).", "Our DFT code, r²SCAN single point with band energies (18 atoms, 4×4×4 k-mesh, bands at 5 k-points): 46 s on 4 vCPUs (Intel Xeon).", "Our DFT code, r²SCAN+SOC single point with band energies (18 atoms, 32 k-points, bands at 9 k-points): 50 s on 16 vCPUs (Intel Xeon).", "Together these used 45 vCPU-minutes."]}}